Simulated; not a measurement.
{"formula": "La3RuIn", "space_group": "P6_3/mmc", "property": "relaxed structure and formation energy", "method": {"name": "r²SCAN", "program": "dft", "known_error": "On alloys and other crystals with few anions or none in our tests, it missed measured formation enthalpies by 0.05 eV per atom and volumes by 1.5% on average. Its competing phases and elements may have used any of our builds. Put on one zero, their energies agreed within 0.13 meV per atom in nine of ten, but about one magnetic run in fifty ended in another state."}, "notes": ["A learned potential took the relaxation's first steps, and DFT finished it. No distortion of lower symmetry was looked for, except any that an order of spins or orbitals brings, so the crystal may be unstable against one.", "The hull is built from a list of measured and predicted phases of these elements, in the same method. Most of those were relaxed by a learned potential and then loosely by DFT, which in a few left the potential's cell as it was.", "In our tests the cohesive energies of 22 transition metals missed by 0.4 eV per atom on average, and a compound carries its elements' errors in proportion.", "The states at the Fermi level are averaged over about 0.1 eV.", "The formation energy is relative to double hcp La, hcp Ru and tetragonal In.", "Our list of phases has no other structure of this formula, so none was compared."], "values": {"formation_energy_eV_per_atom": -0.502, "energy_above_hull_meV_per_atom": 0, "cohesive_energy_eV_per_atom": 4.6, "band_gap_eV": 0.0, "states_at_fermi_level_per_eV_per_atom": 0.49, "unenhanced_sommerfeld_coefficient_mJ_per_K2_per_mol_of_atoms": 1.15, "density_g_per_cm3": 6.98, "volume_Å3_per_atom": 30.12, "magnetic_order": "none", "dimensions_of_bonding": 3, "is_polar": false, "nearest_neighbours_Å": {"La–Ru": 2.8, "La–In": 3.61}, "neighbours": {"La": "2 Ru at 2.80 Å (64° apart), 6 La (2 at 3.52 and 4 at 3.81 Å) and 4 In (2 at 3.61 and 2 at 3.82 Å)", "Ru": "6 La at 2.80 Å and 2 Ru at 2.99 Å", "In": "12 La (6 at 3.61 and 6 at 3.82 Å) [anticuboctahedron]"}, "lowest_mixture_of_other_formulas": [{"formula": "La9Ru4In5", "space_group": "I4/mmm", "share_of_atoms": 0.4, "formation_energy_eV_per_atom": -0.525, "structure_is_from": "OQMD"}, {"formula": "La8RuIn3", "space_group": "P6_3mc", "share_of_atoms": 0.356, "formation_energy_eV_per_atom": -0.482, "structure_is_by_analogy": true}, {"formula": "La2Ru", "space_group": "Pnma", "share_of_atoms": 0.244, "formation_energy_eV_per_atom": -0.319, "structure_is_from": "OQMD"}], "energy_above_that_mixture_meV_per_atom": -43}, "structure": {"cell": {"a": 7.632, "c": 5.97}, "sites": [["La", "6h", 0.8205, 0.641, 0.25], ["Ru", "2a", 0, 0, 0], ["In", "2c", "1/3", "2/3", 0.25]], "relaxed_in": "r²SCAN", "before_relaxation": {"source": "a calculated one from the Open Quantum Materials Database", "space_group": "P6_3/mmc", "cell": {"a": 7.641, "c": 5.973}, "sites": [["La", "6h", 0.8199, 0.6398, 0.25], ["Ru", "2a", 0, 0, 0], ["In", "2c", "1/3", "2/3", 0.25]]}}, "notes_on_the_results": {"notes": ["The relaxed crystal is itself among the listed phases, one from OQMD.", "No lower state came from starting with parallel spins."]}, "run_times": {"relaxation_and_ground_state": ["The learned potential PET-MAD, first guess at the structure, which DFT may not use (10 atoms): 10 s on 4 vCPUs (Intel Xeon).", "r²SCAN single point, 5 runs (10 atoms): from 6 s (150 k-points, light settings) to 32 s (36 k-points, spin-polarised) on 4 vCPUs, summing to 1.8 min.", "r²SCAN relaxation (10 atoms, 150 k-points, 5 steps): 8 s on 16 vCPUs (Intel Xeon).", "r²SCAN single point with band energies (10 atoms, 175 k-points, bands at 92 k-points): 27 s on 4 vCPUs (Intel Xeon 6975P-C).", "Together these used 12 vCPU-minutes."]}}